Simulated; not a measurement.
{"material": "P6₃/mmc La(0001) on P6₃/mmc CrSb(10-10)", "family": "joints between two conductors", "design": {"substrate": "CrSb", "film": "La", "fit": 1}, "method": "Our DFT code. r²SCAN+rVV10 with PAW at 480 eV and a dipole correction, on two stoichiometric slabs that meet at one interface, in vacuum. Each slab is about 12 Å thick. The learned potential PET-MAD, with D3, thins the strained film, relaxes each slab's far face, and searches the placings of a few stored endings. It moves a magnetic metal, and some other magnets, only as a whole, and those thin as a usual metal does. For up to three pairs of endings, DFT then relaxes up to 6 Å on each side of the interface, with the rest of the film rigid, and the same atoms of each slab alone. The values are those of the pair with the highest work of separation less the cost of its two cuts, which is the potential's less what the bare slabs gain in DFT. The crystals were relaxed once beforehand in VASP's r²SCAN+rVV10, and PET-MAD ranked their faces.", "check_against_measurements": {"summary": "The works were compared with published values for 30 pairs. The 6 pairs of solid elements, whose values rest on estimated surface energies, were 0.27 J/m² off (root mean square), but the 24 of a metal on a carbide, nitride or boride, mostly measured as liquid drops and then raised by 28% (the median by which the solid metals' calculated surface energies exceed their liquids' measured surface tensions), were 1.3 J/m² too high on average, and their differences hardly beat predicting none (1.15 against 1.26 J/m²). The work functions of 41 faces, nearly all of elements, were 0.31 eV off, and 0.11 eV too low on average. Works between other compounds, and the distance, are unchecked. About a fifth of the library was added after this comparison: most of its magnets, ordered alloys and semimetals, every crystal of over 24 atoms, and those with Pr, Nd or a noble gas.", "properties": {"work of separation": {"bar": "missed, with an error in a change of 1.18 J/m², against a bar of 0.45 and 1.44 for predicting no change", "least_change_taken_as_resolved": "1.45 J/m²"}, "contact potential": {"bar": "missed, with an error in a change of 0.41 eV, against a bar of 0.30 and 0.82 for predicting no change", "least_change_taken_as_resolved": "0.45 eV"}}}, "no_result": "The electrons did not reach self-consistency.", "run_times": ["structure search with the learned potential PET-MAD and D3 (140 atoms): 190 s on 16 vCPUs (AMD EPYC).", "r²SCAN+rVV10 relaxation of a slab in our DFT code (140 atoms): 3,938 s on 60 vCPUs (Intel Xeon).", "r²SCAN+rVV10 relaxation of a slab in our DFT code, with no result: 26,643 s on 60 vCPUs (Intel Xeon).", "r²SCAN+rVV10 relaxation of a slab in our DFT code (44 atoms): 379 s on 16 vCPUs (Intel Xeon).", "r²SCAN+rVV10 relaxation of a slab in our DFT code (96 atoms): 417 s on 16 vCPUs (Intel Xeon).", "r²SCAN+rVV10 single point of a slab in our DFT code (44 atoms): 220 s on 16 vCPUs (Intel Xeon).", "r²SCAN+rVV10 single point of a slab in our DFT code (96 atoms): 82 s on 16 vCPUs (AMD EPYC).", "a step, with no result as it stopped with an error, 4 runs: 3,144 to 5,258 s each on 16 vCPUs (Intel Xeon)."]}